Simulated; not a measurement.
{"formula": "Cs4MoF7", "space_group": "C2/m", "property": "magnetic ground state among collinear orders", "method": {"name": "r²SCAN+U (U = 2.7 eV on Mo)", "program": "dft", "known_error": "On oxides and halides with a U in our tests, it told rightly whether a magnet has a net moment or is an antiferromagnet in 158 of 184, missed measured ordered moments by 0.3 μB on average, and gave an order to 10 of 11 that really have none. Its competing phases and elements may have used any of our builds. Put on one zero, their energies agreed within 0.13 meV per atom in nine of ten, but about one magnetic run in fifty ended in another state."}, "notes": ["The moments are spins alone, and a site's is that within a sphere whose radius is about 0.4 of its atom's shortest bond. That holds only a third to three quarters of a 4d or 5d ion's spin.", "A label such as F2 counts that element's sites, in the structure's order.", "The gap in r²SCAN+U may be too narrow, but a U on Mo or W can also open a gap in a crystal that is really a metal."], "caution": "Some of these results are doubtful; see the notes after them.", "structure": {"cell": {"a": 15.963, "b": 4.234, "c": 10.618, "beta": 121.39}, "sites": [["Cs", "4i", 0.2523, 0, 0.8193], ["Cs", "4i", 0.4638, 0, 0.6652], ["Mo", "2a", 0, 0, 0], ["F", "2b", 0, 0.5, 0], ["F", "4i", 0.0968, 0, 0.9268], ["F", "4i", 0.1143, 0, 0.2148], ["F", "4i", 0.3695, 0, 0.3563]], "relaxed_in": "r²SCAN+U (U = 2.7 eV on Mo)", "starting_structure": "a calculated one from the Alexandria database"}, "values": {"magnetic_order": "antiferromagnetic", "kind_of_order_is_decided_in_this_method": true, "net_moment_μB_per_formula_unit": 0.0, "site_moments_μB": {"Mo": [1.72, -1.72], "F2": [0.04, -0.04], "F3": [0.04, -0.04]}, "list_of_orders": [{"order": "the ground state's order (spins opposed in all of the Mo–Mo pairs at 4.23 Å, half at 8.26 Å and half at 9.63 Å)", "energy_meV_per_magnetic_atom": -19.0}, {"order": "spins opposed in none of the Mo–Mo pairs at 4.23 Å, all at 8.26 Å and all at 9.63 Å", "energy_meV_per_magnetic_atom": 0.0}, {"order": "spins opposed in none of the Mo–Mo pairs at 4.23 Å, all at 8.26 Å and none at 9.63 Å", "energy_meV_per_magnetic_atom": 0.0}, {"order": "parallel spins", "energy_meV_per_magnetic_atom": 0}]}, "ground_state": {"method": "r²SCAN+U", "program": "dft", "energy_above_hull_meV_per_atom": 41}, "notes_on_the_results": {"notes": ["By their coarse meshes of k-points, the list's energies can be several meV off.", "Spins are opposed in all of the Mo–Mo pairs at 4.23 Å. The spins form alternating (1 1 −1) layers, 3.9 Å apart. The pairs that F bridges at over 140° are Mo–F–Mo at 4.23 Å (180°), all opposed.", "This is the lowest state found from six collinear starts. The list's distances and energies, per Mo, are from rougher runs with fewer k-points, on the structure relaxed from parallel spins. With the full k-points, and relaxed only where that promised a gain, this state lies 19.0 meV per Mo below parallel spins. Relaxing this order promised next to no gain, so its structure is the one to which the parallel start relaxed. The list leaves out further states, from 0.0 up."]}}